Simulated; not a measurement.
{"formula": "KYGeS4", "space_group": "P2_1", "property": "lattice thermal conductivity", "of": {"temperature_K": 600}, "method": {"name": "the phonons' Boltzmann equation with three-phonon, four-phonon and isotope scattering, and wave-like tunnelling between branches, on forces from r²SCAN+rVV10", "program": "The DFT code, phono3py 4.13 and FourPhonon 1.3, with our own scripts for the force constants", "known_error": "In our test of r²SCAN near 300 K on 7 crystals with such strongly damped phonons, it was typically a factor of 1.4 from the measured value, and mostly too low."}, "notes": ["The crystal is taken as perfectly ordered, and any mixing of its elements on one kind of site, as in a solid solution, would usually lower the conductivity, and greatly if their masses differ widely.", "The conductivity is a mean over directions, for the perfect lattice as it is at 0 K, whether or not that survives to this temperature.", "The force constants were fitted to the forces in 142 randomly displaced supercells, with Born charges found by perturbation theory with r²SCAN.", "The strongest bonds set the cubic forces' share, which says little of a loosely held atom.", "The carriers' medians are weighted by the heat that each mode carries, and that of the free path needn't be the product of the other two. These medians follow whichever modes still carry the heat, so more scattering can raise them.", "The carriers' speed along a direction is only its part that way, and the figures that name no direction are of the mean.", "Branches are counted from the lowest at each wavevector.", "The phonons' mesh has 567 wavevectors, and a listed mode's share of the heat is that of all its equivalent wavevectors together. The modes nearest Γ also stand for the longer waves that the mesh misses, so their shares, and those of the lowest frequencies, depend on the mesh. The four-phonon rates are sampled at random, so the lifetime and share of a mode that is scattered mostly that way can be far off.", "Tunnelling between branches is in the conductivity, and is left out of the shares of the heat and of the medians.", "An element's sites are numbered in the order in which the structure lists them.", "Wavevectors q are in the reciprocal axes of the conventional cell.", "The remaining notes are on the crystal's structure and ground state.", "The gap in r²SCAN+rVV10 is typically 20 to 30% too narrow, by our tests."], "caution": "Some of these results are doubtful; see the notes after them.", "values": {"conductivity_W_per_m_K": 0.69, "conductivity_by_axis_W_per_m_K": {"a": 0.91, "b": 0.78, "c": 0.44}, "principal_conductivities_W_per_m_K": [0.37, 0.78, 0.91], "isotopically_pure_conductivity_W_per_m_K": 0.69, "conductivity_in_100_nm_grains_W_per_m_K": 0.63, "conductivity_by_axis_within_one_100_nm_grain_W_per_m_K": {"a": 0.82, "b": 0.72, "c": 0.4}, "frequency_below_which_heat_is_carried_in_100_nm_grains_cm-1": {"50%": 41, "90%": 171}, "percent_of_heat_by_the_lowest_three_branches_in_100_nm_grains": 76, "lattice_thermal_diffusivity_mm2_per_s": 0.42, "isochoric_heat_capacity_MJ_per_m3_K": 1.63, "heat_carriers": {"median_free_path_nm": 7.4, "median_speed_km_per_s": 2.3, "median_lifetime_ps": 2.8, "percent_of_heat_capacity_that_carries_half_the_heat": 0.71}, "heat_carriers_along_the_best_direction": {"median_speed_km_per_s": 1.9, "median_lifetime_ps": 3.0, "percent_of_heat_capacity_that_carries_half_the_heat": 0.34}, "heat_carriers_along_the_worst_direction": {"median_speed_km_per_s": 1.3, "median_lifetime_ps": 4.0, "percent_of_heat_capacity_that_carries_half_the_heat": 0.26}, "frequency_below_which_heat_is_carried_cm-1": {"50%": 37, "90%": 155}, "percent_of_heat_by_frequency_cm-1": {"0 to 50": 65, "50 to 100": 21, "100 to 150": 4, "150 to 200": 3, "200 to 250": 2, "250 to 300": 2, "over 300": 3}, "percent_of_heat_by_branch": {"1": 22, "2": 28, "3": 30, "4": 2, "5": 1, "6": 1, "7 to 42": 17}, "modes_that_carry_the_most_heat": [{"branch": 3, "at": "q = (1/9, 0, 0)", "equivalent_wavevectors": 2, "frequency_cm-1": 28, "speed_km_per_s": 4.9, "lifetime_ps": 14, "percent_of_heat": 5.7}, {"branch": 3, "at": "q = (0, 1/9, 0)", "equivalent_wavevectors": 2, "frequency_cm-1": 27, "speed_km_per_s": 4.6, "lifetime_ps": 8.5, "percent_of_heat": 2.9}, {"branch": 3, "at": "q = (1/9, 1/9, 0)", "equivalent_wavevectors": 4, "frequency_cm-1": 35, "speed_km_per_s": 4.2, "lifetime_ps": 4.6, "percent_of_heat": 2.3}, {"branch": 2, "at": "q = (1/9, 1/9, 0)", "equivalent_wavevectors": 4, "frequency_cm-1": 25, "speed_km_per_s": 3.0, "lifetime_ps": 9.1, "percent_of_heat": 2.3}, {"branch": 3, "at": "q = (0, 1/9, 1/7)", "equivalent_wavevectors": 4, "frequency_cm-1": 30, "speed_km_per_s": 3.9, "lifetime_ps": 4.6, "percent_of_heat": 2.0}, {"branch": 2, "at": "q = (1/9, 1/9, −1/7)", "equivalent_wavevectors": 4, "frequency_cm-1": 27, "speed_km_per_s": 3.1, "lifetime_ps": 6.0, "percent_of_heat": 1.6}, {"branch": 2, "at": "q = (0, 1/9, 0)", "equivalent_wavevectors": 2, "frequency_cm-1": 14, "speed_km_per_s": 2.4, "lifetime_ps": 17, "percent_of_heat": 1.6}, {"branch": 3, "at": "q = (1/9, 1/9, −1/7)", "equivalent_wavevectors": 4, "frequency_cm-1": 39, "speed_km_per_s": 4.3, "lifetime_ps": 3.0, "percent_of_heat": 1.6}], "heat_capacity_weighted_anharmonic_linewidth_percent_of_frequency": 6.5, "cubic_forces_at_classical_thermal_displacements_percent_of_harmonic": 26, "four_phonon_percent_of_heat_carrying_phonons_scattering": 20, "tunnelling_percent_of_conductivity": 33}, "structure": {"cell": {"a": 6.462, "b": 6.639, "c": 8.515, "beta": 107.81}, "sites": [["K", "2a", 0.2393, 0, 0.4375], ["Y", "2a", 0.2698, 0.0158, 0.9476], ["Ge", "2a", 0.2782, 0.4812, 0.1777], ["S", "2a", 0.0667, 0.4173, 0.9247], ["S", "2a", 0.0764, 0.4787, 0.3411], ["S", "2a", 0.4717, 0.7417, 0.7773], ["S", "2a", 0.4859, 0.752, 0.2057]], "relaxed_in": "r²SCAN+rVV10", "starting_structure": "a calculated one from the Materials Project"}, "ground_state": {"method": "r²SCAN+rVV10", "program": "dft", "energy_above_hull_meV_per_atom": 0, "magnetic_order": "none"}, "notes_on_the_results": {"notes": ["The direction of the lowest principal value lies 2° from the normal to a and b.", "The conductivity would be 19% higher without four-phonon scattering, and unchanged in the relaxation-time approximation.", "Our own correction for the longest sound waves, which phono3py's mesh samples poorly, gives 10% of the conductivity.", "The grains' walls are taken to scatter every phonon. The conductivity in grains includes 0.23 W/(m K) of tunnelling, which was calculated again with the walls' scattering added to the modes' widths. The values by axis within one grain include tunnelling.", "Tunnelling isn't calculated again for the mean values without four-phonon scattering and with one isotope of each element, but is held at 0.23 W/(m K).", "By the fitted force constants, the lowest optical mode at Γ is 74 cm⁻¹, with 82% of its kinetic energy on K; and the lowest mode of the waves that double the cell, at q = (0, 0, 1/2), is 27 cm⁻¹, moving the atoms mostly along b, with 42% of its kinetic energy on S (12% on S1 and 10% on S4), 31% on Y and 24% on Ge. Under 40 cm⁻¹ the fit can be off by tens of cm⁻¹, and can hide a weak instability. A mode can be low because its atoms are heavy, so these shares needn't show which atom is held most loosely.", "At 600 K its phonons are strongly damped. Heat then also shifts their frequencies, which is left out, and can change the value by a third or more.", "A separate calculation of its harmonic spectrum, by frozen waves, found no imaginary mode at its own wavevectors."]}, "run_times": {"this_property": ["Drawing of randomly displaced supercells: 2 s on 4 vCPUs (AMD EPYC).", "r²SCAN+rVV10 single point, 146 runs: from 7 s (42 atoms, 6 k-points) to 34 s (70 atoms, 2×2×2 k-mesh) on 16 vCPUs, summing to 31 min.", "r²SCAN DFPT permittivity and Born charges with their ground state (14 atoms, 48 k-points, further k-points of its own for the field's response): 24 s on 16 vCPUs (AMD EPYC).", "phono3py and FourPhonon, phonon Boltzmann transport with three-phonon scattering and randomly sampled four-phonon processes, after a fit of force constants to given forces (14 atoms, 567 three-phonon q-points): 7.2 min on 16 vCPUs (AMD EPYC).", "Together these used 10 vCPU-hours."]}}